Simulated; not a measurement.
{"formula": "Cs2SiP2", "space_group": "Ibam", "property": "lattice thermal conductivity", "of": {"temperature_K": 600}, "method": {"name": "the phonons' Boltzmann equation by relaxation times, with three-phonon and isotope scattering, and wave-like tunnelling between branches, on forces from r²SCAN+rVV10", "program": "The DFT code and phono3py 4.13, with our own scripts for the force constants", "known_error": "In our tests near 300 K, some in PBEsol, crystals that were too anharmonic for this method or had imaginary modes came out at 0.3 to 4 times the measured value."}, "notes": ["Wavevectors q are in the reciprocal axes of the conventional cell. After ≡ comes the shortest equivalent one.", "The remaining notes are on the crystal's structure and ground state.", "The gap in r²SCAN+rVV10 is typically 20 to 30% too narrow, by our tests."], "caution": "Some of these results are doubtful; see the notes after them.", "structure": {"cell": {"a": 7.413, "b": 14.144, "c": 6.171}, "sites": [["Cs", "8j", 0.1624, 0.351, 0], ["Si", "4a", 0, 0, 0.25], ["P", "8j", 0.153, 0.0874, 0]], "relaxed_in": "r²SCAN+rVV10", "starting_structure": "a measured one from the Crystallography Open Database"}, "values": {"conductivity_W_per_m_K": null}, "ground_state": {"method": "r²SCAN+rVV10", "program": "dft", "energy_above_hull_meV_per_atom": 0, "magnetic_order": "none"}, "notes_on_the_results": {"notes": ["The conductivity isn't settled, since the fitted force constants give imaginary phonons, among them one of 2i cm⁻¹ at the zone-boundary point q = (0, 0, 1) ≡ (0, 1, 0) (in the Brillouin zone of Ibam), moving the atoms mostly along c, with 71% of its kinetic energy on Cs and 20% on P, which may be the fit's error or a real instability.", "With the imaginary modes simply left out, phono3py gives 1.2 W/(m K) at 600 K, as a mean over directions, with principal values from 0.31 to 2.7. That is by relaxation times and tunnelling, and without four-phonon scattering. It may be far off, and counts as no value. In our test in DFT, five real crystals with modes of up to 110i cm⁻¹ came out at 0.3 to 1.9 times their measured conductivities.", "In its harmonic spectrum, by frozen waves, a mode at Γ or on the zone's boundary is too soft, beside the calculation's noise, to be sure of its frequency or that it's real."]}, "run_times": {"this_property": ["Drawing of randomly displaced supercells: 2 s on 4 vCPUs (AMD EPYC).", "r²SCAN+rVV10 single point, 120 runs: from 6 s (40 atoms, 4 k-points) to 19 s (50 atoms, 2×2×2 k-mesh) on 16 vCPUs (AMD EPYC), summing to 23 min.", "r²SCAN+rVV10 single point, 12 runs (30 atoms, 6 k-points): 19 to 23 s each on 4 vCPUs (AMD EPYC), summing to 4.3 min.", "r²SCAN DFPT permittivity and Born charges with their ground state (10 atoms, 48 k-points, further k-points of its own for the field's response): 18 s on 16 vCPUs (AMD EPYC).", "phono3py, harmonic phonons, after a fit of force constants to given forces (10 atoms, 990 q-points): 35 s on 16 vCPUs (AMD EPYC).", "phono3py, phonon Boltzmann transport by relaxation times with three-phonon scattering, after a fit of force constants to given forces (10 atoms, 990 q-points): 2.1 min on 16 vCPUs (AMD EPYC).", "Together these used 7.1 vCPU-hours."]}}